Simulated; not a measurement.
{"formula": "FeTi(PO4)2", "space_group": "P2_1/m", "property": "electric field gradients and quadrupole couplings", "method": {"name": "r²SCAN+U (U = 2.5 eV on Fe and 1.4 eV on Ti)", "program": "dft", "known_error": "In our tests on 74 crystals, none a known magnet or with a U, 83 quadrupole couplings lay typically 10% from the measured ones, but small ones can be far off, and in four salts with nearly degenerate d orbitals Fe's Mössbauer splittings were mostly 1.6 to 3 times too large."}, "notes": ["The gradients are for atoms at rest. Vzz is the tensor's principal value of largest size. A coupling is the size of eQVzz/h, for the isotope's tabulated quadrupole moment Q (Stone, IAEA, INDC(NDS)-0833, 2021). A site's number counts its element's sites in the structure's order.", "The gradients are those of the magnetic state, whose order, uneven filling of the orbitals or slight distortion can give a site a gradient or an asymmetry that the structure's symmetry forbids. Where it makes a site's atoms differ, the largest is given. An NQR line leaves out the hyperfine field of that order, which would split it.", "The remaining notes are on the crystal's structure and ground state.", "In our tests on oxides, the gap in r²SCAN with a U missed measured ones by 0.5 eV on average, and was about as often too wide as too narrow.", "r²SCAN+U can choose the wrong magnetic order, or give one to a crystal that really has none."], "caution": "Some of these results are doubtful; see the notes after them.", "values": {"sites": {"Fe": {"Vzz_1e21_V_per_m2": 11.0, "asymmetry": 0.04}, "Ti": {"Vzz_1e21_V_per_m2": 5.43, "asymmetry": 0.67, "Vzz_axis": "at 81° to its shortest bond (to O)", "isotope": "49Ti", "quadrupole_coupling_size_MHz": 32.4, "highest_NQR_line_MHz": 6.62}, "P1": {"Vzz_1e21_V_per_m2": -2.11, "asymmetry": 0.29}, "P2": {"Vzz_1e21_V_per_m2": -3.32, "asymmetry": 0.32}, "O1": {"Vzz_1e21_V_per_m2": 9.22, "asymmetry": 0.11, "isotope": "17O", "quadrupole_coupling_size_MHz": 5.71, "highest_NQR_line_MHz": 1.71}, "O2": {"Vzz_1e21_V_per_m2": 8.92, "asymmetry": 0.26, "isotope": "17O", "quadrupole_coupling_size_MHz": 5.52, "highest_NQR_line_MHz": 1.63}, "O3": {"Vzz_1e21_V_per_m2": 9.03, "asymmetry": 0.23, "isotope": "17O", "quadrupole_coupling_size_MHz": 5.59, "highest_NQR_line_MHz": 1.66}, "O4": {"Vzz_1e21_V_per_m2": 9.31, "asymmetry": 0.09, "isotope": "17O", "quadrupole_coupling_size_MHz": 5.76, "highest_NQR_line_MHz": 1.73}, "O5": {"Vzz_1e21_V_per_m2": -6.57, "asymmetry": 0.96, "isotope": "17O", "quadrupole_coupling_size_MHz": 4.07, "highest_NQR_line_MHz": 1.08}, "O6": {"Vzz_1e21_V_per_m2": 8.66, "asymmetry": 0.53, "isotope": "17O", "quadrupole_coupling_size_MHz": 5.36, "highest_NQR_line_MHz": 1.53}}}, "structure": {"cell": {"a": 4.913, "b": 5.904, "c": 9.848, "beta": 90.04}, "sites": [["Fe", "2e", 0.0439, 0.25, 0.271], ["Ti", "2e", 0.4518, 0.25, 0.7747], ["P", "2e", 0.5737, 0.25, 0.0929], ["P", "2e", 0.8717, 0.25, 0.5978], ["O", "2e", 0.1699, 0.25, 0.6437], ["O", "2e", 0.2698, 0.25, 0.1069], ["O", "2e", 0.6511, 0.25, 0.9411], ["O", "2e", 0.8506, 0.25, 0.4467], ["O", "4f", 0.2859, 0.5523, 0.3317], ["O", "4f", 0.2881, 0.543, 0.8357]], "relaxed_in": "r²SCAN+U (U = 2.5 eV on Fe and 1.4 eV on Ti)", "starting_structure": "a calculated one from the Materials Project"}, "ground_state": {"method": "r²SCAN+U", "program": "dft", "energy_above_hull_meV_per_atom": 26, "magnetic_order": "antiferromagnetic"}, "notes_on_the_results": {"notes": ["Where the asymmetry is near 1, Vzz's sign and axis say little.", "The remaining notes are on the crystal's structure and ground state.", "Another structure of this formula, one from the Materials Project in space group R3, lies 7 meV per atom below the crystal.", "The electrons with a U may settle in several states, and this is the lowest that a search found in this cell."]}, "run_times": {"this_property": ["r²SCAN+U single point with electric field gradients (48 atoms, 64 k-points, spin-polarised): 1.8 min on 16 vCPUs (AMD EPYC)."]}}